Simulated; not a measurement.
{"material": "HfNi2Si2", "structure_type": "ThCr2Si2 type", "space_group": "I4/mmm (139)", "method": "Plane-wave PAW DFT, on a perfect, fully ordered crystal. r²SCAN, PBEsol and RPBE each relaxed it at 0 K within its space group, and searched its primitive cell for a lower electronic or magnetic state. Each keeps its own lattice. The main method is r²SCAN, whose lattice and moments any further method takes, with no such search. Spin–orbit coupling is left out unless it's named. The linearised Boltzmann equation was solved with harmonic phonons and their couplings from density-functional perturbation theory. It leaves out thermal expansion, anharmonicity, defects, and scattering by other electrons or by spins. A mean resistivity is that of the mean conductivity. A mean free path is the Fermi surface's ρλ over the resistivity, unless it's weighted by the current.", "lab_check": "This method missed its lab check. At room temperature the main method differed from the measured phonon-limited resistivities of 10 compounds by a factor of 1.6 on average (7 too low). Studies of one compound can differ by 70%. It differed from 16 less certain values, most of which include defects' resistance, by a factor of 1.9 on average (15 too low).", "conventional_cell_by_method": {"r²SCAN": {"a_A": 3.7226, "c_A": 9.6269}, "PBEsol": {"a_A": 3.7111, "c_A": 9.611}, "RPBE": {"a_A": 3.7801, "c_A": 9.7661}}, "primitive_cell_in_r²SCAN": {"vectors_A": [[-1.8613, 1.8613, 4.8134], [1.8613, -1.8613, 4.8134], [1.8613, 1.8613, -4.8134]], "fractional_sites": [["Hf", 0.0, 0.0, 0.0], ["Si", 0.3805, 0.3805, 0.0], ["Si", 0.6195, 0.6195, 0.0], ["Ni", 0.25, 0.75, 0.5], ["Ni", 0.75, 0.25, 0.5]]}, "by_method": {"r²SCAN": {"resistivity_uohm_cm": {"295 K": {"along a": 15.3, "along c": 8.27, "mean": 11.9}, "373 K": {"along a": 19.9, "along c": 10.7, "mean": 15.5}, "673 K": {"along a": 37.3, "along c": 20.1, "mean": 29.0}}, "at_295_K": {"mean_free_path_nm": {"along a": 7.73, "along c": 8.64}, "current_weighted_mean_free_path_nm": {"along a": 8.69, "along c": 9.47}}, "on_the_0_K_Fermi_surface": {"electron_phonon_coupling": 0.303, "transport_coupling": {"along a": 0.327, "along c": 0.342}, "log_mean_phonon_meV": 19.1, "squared_plasma_energy_eV2": {"along a": 22.8, "along c": 44.9}}}, "PBEsol": {"resistivity_uohm_cm": {"295 K": {"along a": 15.1, "along c": 8.38, "mean": 11.9}, "373 K": {"along a": 19.6, "along c": 10.9, "mean": 15.5}, "673 K": {"along a": 36.5, "along c": 20.3, "mean": 28.8}}, "at_295_K": {"mean_free_path_nm": {"along a": 7.72, "along c": 8.53}, "current_weighted_mean_free_path_nm": {"along a": 8.69, "along c": 9.37}}, "on_the_0_K_Fermi_surface": {"electron_phonon_coupling": 0.291, "transport_coupling": {"along a": 0.314, "along c": 0.329}, "log_mean_phonon_meV": 18.8, "squared_plasma_energy_eV2": {"along a": 22.3, "along c": 42.9}}}, "RPBE": {"resistivity_uohm_cm": {"295 K": {"along a": 16.8, "along c": 9.11, "mean": 13.1}, "373 K": {"along a": 21.8, "along c": 11.8, "mean": 17.0}, "673 K": {"along a": 40.6, "along c": 21.9, "mean": 31.6}}, "at_295_K": {"mean_free_path_nm": {"along a": 7.29, "along c": 8.12}, "current_weighted_mean_free_path_nm": {"along a": 8.15, "along c": 8.86}}, "on_the_0_K_Fermi_surface": {"electron_phonon_coupling": 0.297, "transport_coupling": {"along a": 0.319, "along c": 0.334}, "log_mean_phonon_meV": 17.8, "squared_plasma_energy_eV2": {"along a": 20.5, "along c": 40.3}}}, "r²SCAN with spin–orbit coupling": {"resistivity_uohm_cm": {"295 K": {"along a": 15.5, "along c": 8.44, "mean": 12.1}, "373 K": {"along a": 20.2, "along c": 10.9, "mean": 15.8}, "673 K": {"along a": 37.7, "along c": 20.5, "mean": 29.4}}, "at_295_K": {"mean_free_path_nm": {"along a": 7.65, "along c": 8.57}, "current_weighted_mean_free_path_nm": {"along a": 8.59, "along c": 9.38}}, "on_the_0_K_Fermi_surface": {"electron_phonon_coupling": 0.304, "transport_coupling": {"along a": 0.328, "along c": 0.343}, "log_mean_phonon_meV": 19.0, "squared_plasma_energy_eV2": {"along a": 22.6, "along c": 44.2}}}}, "mean_resistivity_at_295_K": {"range_across_methods_as_percent_of_their_mean": 9.8, "over_copper's_in_the_same_functional": {"r²SCAN": 7.2, "PBEsol": 7.34, "RPBE": 7.02, "r²SCAN with spin–orbit coupling": 7.32}}, "convergence_in_r²SCAN_at_295_K": {"meshes": {"electrons": [20, 20, 20], "phonons": [4, 4, 4], "scattering": [16, 16, 16]}, "compared_with": "only a scattering mesh of half the divisions", "largest_change_of_the_resistivity_along_an_axis_percent": -0.6}, "run_times": ["r²SCAN relaxation of the crystal, with a search for lower electronic states, in the DFT code (5 atoms): 184 s on 32 vCPUs (AMD EPYC).", "PBEsol relaxation of the crystal, with a search for lower electronic states, in the DFT code (5 atoms): 190 s on 32 vCPUs (AMD EPYC).", "RPBE relaxation of the crystal, with a search for lower electronic states, in the DFT code (5 atoms): 133 s on 32 vCPUs (AMD EPYC).", "r²SCAN phonons and phonon-limited resistivity, in the DFT code (5 atoms): 1,029 s on 32 vCPUs (AMD EPYC).", "PBEsol phonons and phonon-limited resistivity, in the DFT code, 2 runs (5 atoms): 79 to 96 s each on one H100.", "RPBE phonons and phonon-limited resistivity, in the DFT code, 2 runs (5 atoms): 912 to 1,130 s each on 32 vCPUs (AMD EPYC).", "r²SCAN with spin–orbit coupling phonons and phonon-limited resistivity, in the DFT code, 2 runs (5 atoms): 464 to 480 s each on one H100.", "r²SCAN phonons and phonon-limited resistivity, in the DFT code (5 atoms): 137 s on one H100."]}